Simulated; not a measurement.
{"molecule": "NbCl4", "what": "The cross section and rate for the ionisation of niobium tetrachloride by electrons, with its polarisability, in the gas", "formula": "Cl4Nb", "about": "Each species is calculated as one molecule in vacuum, in its lowest form found. Molecules are chosen to fill series, and some have never been made.", "series": ["The ions of MCl4, in the gas", "The ions of NbX4, in the gas", "The ions of NbF₄₋ₙClₙ, in the gas", "The ions of NbClₙ, in the gas"], "method": {"structure": "The lowest form found of the neutral, a doublet, from starts that the learned potential OrbMol-v2 proposed. It was relaxed in ωB97X-D3(BJ), in PySCF.", "cross_section": "The binary-encounter-Bethe (BEB) model of Kim and Rudd (Phys. Rev. A 50, 3954), a formula with no fitted constant, on the binding and kinetic energies of Hartree–Fock orbitals from PySCF 2.15.1. Those are in def2-TZVP. The level with the largest share (90%) of the orbital that ωB97X-D3(BJ)'s ion lacks is moved to ωB97M-V's vertical ionisation energy, as is any that lies above that, and the others keep Hartree–Fock's energies, which are often too deep. The rates depend strongly on those levels, so they're rougher than the peak. It's the total over all the ions that a collision gives, but leaves out excitation followed by autoionisation. Orbitals of like energies are listed together. Atoms beyond Ne have that basis uncontracted, and SBKJC core potentials, after Huo and Kim (Chem. Phys. Lett. 319, 576). Ionisation from those cores is left out.", "on_G₀W₀'s_levels": "The same sum, on ωB97X-D3(BJ)'s orbitals in that basis, with their binding energies from PySCF's G₀W₀ (density-fitted, by analytic continuation), and with no level moved. Each estimates a band of the photoelectron spectrum, without spin–orbit coupling, though beyond about 20 eV a real band often breaks up into satellites. Levels that DFT puts deeper than 40 eV only keep DFT's energies, and are marked so. A level's make-up is Löwdin's, in the free atoms' orbitals. Each spin has levels of its own, which only roughly stand for the ion's multiplets.", "dipole_and_polarisability": "ωB97M-V without its VV10 term, in PySCF, with all electrons in x2c-TZVPPall and diffuse functions. The polarisability is the electronic part alone, from the dipole in small static fields."}, "checks_against_measurements": ["On 1 measured peak cross section of a transition metal's compound, BEB on Hartree–Fock's levels is off by 0.30 Å² (2.0%), but that is too few to judge. BEB on G₀W₀'s levels is off by 9.7%.", "The rates, and the cross sections away from the peak, aren't checked.", "On 23 measured first photoelectron bands of transition metals' compounds (mostly closed shells), G₀W₀ is off by a mean of 0.25 eV (2.6%) and at most 0.7 eV, which passes the limit of 5% that was set beforehand. Their deeper levels aren't checked.", "On 16 measured polarisabilities (of hydrides, halides, three metallocenes and OsO4), ωB97M-V is off by a mean of 0.31 Å³ (3.6%), which passes the limit of 6% that was set beforehand, as do its trends. It had no case like this one, so this counts as unchecked."], "vertical_ionisation_energy_eV": {"ωB97M-V": 8.18, "PBE0-D3(BJ)": 8.03, "r²SCAN-D4": 7.75, "B2GP-PLYP-D3(BJ)": 7.8, "CCSD(T)": 7.93}, "Hartree–Fock_orbitals_[binding_eV,kinetic_eV,electrons]": [[10.5, 44.6, 1, "moved to the ionisation energy"], [12.9, 24.0, 4], [13.1, 23.9, 2], [13.9, 22.5, 6], [14.0, 22.2, 1], [14.6, 22.0, 2], [14.9, 27.5, 4], [15.1, 23.9, 2], [15.3, 27.9, 2], [15.8, 30.6, 1], [29.8, 16.5, 6], [30.2, 14.8, 2], [47.8, 45.5, 1], [49.1, 45.2, 2], [50.4, 45.2, 3], [79.0, 31.1, 2]], "BEB_cross_section_Å²": {"10 eV": 0.158, "12 eV": 0.325, "15 eV": 1.35, "20 eV": 5.34, "30 eV": 10.5, "50 eV": 14.6, "70 eV": 15.5, "100 eV": 15.0, "200 eV": 11.8, "500 eV": 6.87, "1000 eV": 4.15}, "its_peak": {"eV": 73, "Å²": 15.5}, "BEB_rate_coefficient_for_Maxwellian_electrons_m³_per_s": {"kT = 2 eV": {"value": 2.9e-16, "with_the_methods'_highest_and_lowest_ionisation_energies": [2.9e-16, 3.4e-16]}, "kT = 3 eV": {"value": 2.5e-15, "with_the_methods'_highest_and_lowest_ionisation_energies": [2.5e-15, 2.7e-15]}, "kT = 5 eV": {"value": 1.8e-14, "with_the_methods'_highest_and_lowest_ionisation_energies": [1.8e-14, 1.9e-14]}, "kT = 10 eV": {"value": 1e-13, "with_the_methods'_highest_and_lowest_ionisation_energies": [1e-13, 1e-13]}}, "on_G₀W₀'s_levels": {"G₀W₀_levels_[binding_eV,kinetic_eV,electrons,make-up]": [[8.2, 46.9, 1, "57% Nb 4d, 39% Cl 3p"], [12.1, 24.4, 6, "100% Cl 3p"], [12.8, 22.9, 6, "97% Cl 3p"], [13.0, 22.8, 1, "82% Cl 3p"], [13.5, 23.6, 3, "75% Cl 3p, 24% Nb 4d"], [13.7, 28.2, 4, "75% Cl 3p, 22% Nb 4d"], [14.0, 24.5, 2, "83% Cl 3p"], [14.0, 28.7, 2, "71% Cl 3p, 24% Nb 4d"], [24.9, 16.6, 6, "92% Cl 3s"], [25.3, 14.9, 2, "84% Cl 3s"], [43.1, 45.2, 1, "98% Nb 4p", "DFT's"], [44.3, 45.0, 5, "97% Nb 4p", "DFT's"], [69.4, 31.2, 2, "98% Nb 4s", "DFT's"]], "BEB_cross_section_Å²": {"10 eV": 0.154, "12 eV": 0.316, "15 eV": 2.49, "20 eV": 7.11, "30 eV": 12.9, "50 eV": 17.3, "70 eV": 18.0, "100 eV": 17.3, "200 eV": 13.4, "500 eV": 7.68, "1000 eV": 4.61}, "its_peak": {"eV": 69, "Å²": 18.0}, "BEB_rate_coefficient_for_Maxwellian_electrons_m³_per_s": {"kT = 2 eV": 4e-16, "kT = 3 eV": 3.5e-15, "kT = 5 eV": 2.4e-14, "kT = 10 eV": 1.3e-13}, "agreement": "Its first level, at 8.17 eV, is within 1% of ωB97M-V's vertical ionisation energy. Its peak is 16% above that on Hartree–Fock's levels, and its rate at kT = 3 eV is 40% above theirs."}, "in_ωB97M-V": {"dipole_moment_D": 0.0, "mean_polarisability_Å³": 14.9}, "atoms_in_ωB97X-D3(BJ)_Å": "Nb 0.000 0.000 0.000; Cl 0.582 -2.025 -0.823; Cl -2.190 0.336 0.455; Cl 0.527 1.499 -1.610; Cl 1.081 0.191 1.978", "run_times": ["ωB97X-D3(BJ) relaxations of a neutral species, with its vibrations, and its single points in four functionals and with spin–orbit coupling, and its ions at that structure, its Hartree–Fock orbitals and its dipole in small fields, in PySCF (5 atoms): 630 s on 8 vCPUs (AMD EPYC).", "ωB97X-D3(BJ) single points of a neutral and its cation, with the neutral's Hartree–Fock orbitals and G0W0 levels, in PySCF (5 atoms): 131 s on 4 vCPUs (AMD EPYC)."]}